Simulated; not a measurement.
{"material": "amorphous In₇₀Sn₁₈Zn₁₂ oxide", "family": "amorphous oxide semiconductors", "design": {"base": "In", "second": "Sn", "second_percent": 18, "third": "Zn", "third_percent": 12, "fourth": null, "fourth_percent": 0}, "nominal_atomic_percent": {"In": 27.67, "O": 60.47, "Sn": 7.11, "Zn": 4.74}, "method": "One cell of this glass, which learned potentials quenched from the melt and DFT then relaxed. One cell's values scatter about the glass's. Springs kept the hot anions from pairing. So fast a quench leaves more disorder than a real glass has, and the composition may really crystallise or unmix. VASP then calculated the cells in r²SCAN+rVV10 at one k-point, without spin. A cell counts as relaxed if no force is over 0.15 eV/Å. A learned potential proposes how the ions follow a strain or a field, and directions in which it slides are pinned. That can leave one cell's modulus a fifth too high. The moduli are Voigt's averages, an upper bound. Neighbours are counted within 1.32 times the cation's usual distance to its three nearest anions, and their means are over the cations. The mean bond length averages each kind of bond's median. The formation energy is from the elements' crystals and molecules, whose runs had their own cutoff and k-meshes, with no correction. The electrons' responses are plain r²SCAN's. ε∞ is from our DFT code, by perturbation theory on a 3×3×3 mesh, with the cells as VASP had relaxed them. The ions' part of κ is VASP's, with Born charges from a finite field at one k-point. The spectrum is VASP's, of independent electrons on a 3×3×3 mesh, with the empty bands raised by HSE06's shift. Tauc's line is fitted where α is 30,000 to 200,000 per cm, and no gap is given where it ends well below the cells' lowest transitions. The index is at 633 nm, from our DFT code's ε∞, with that spectrum's dispersion.", "check_against_measurements": {"summary": "Against measurements on dense films and bulk glasses of oxides and oxynitrides, this method's mean error, and its root-mean-square error in a change, were: density 1% low and 5% (45 cases); Young's modulus 18% low and 21% (29 cases); index 1% high and 3% (34 cases); dielectric constant κ 3% low and 37% (76 cases); Tauc gap 13% low and 23% (31 cases, and 1 with no value). Over amorphous materials of all sorts, they were 1% high and 2% for 50 bond lengths, and 1% high and 13% for 53 coordination numbers. No formation energy or thermal conductivity was compared. Those cases had ε∞ from VASP's finite field at one k-point, so the index and κ with our DFT code's ε∞ haven't been compared with measurements.", "properties": {"density": {"bar": "met", "least_change_taken_as_resolved": "12%"}, "Young's modulus": {"bar": "missed, with an error in a change of 21% (23% among films), against a bar of 11% and 64% for predicting no change", "least_change_taken_as_resolved": "26%"}, "refractive index": {"bar": "missed, with an error in a change of 4.1% among films, against a bar of 3.5% and 19% for predicting no change", "least_change_taken_as_resolved": "7%"}, "dielectric constant κ": {"bar": "missed, with an error in a change of 37% (45% among films), against a bar of 15% and 90% for predicting no change", "least_change_taken_as_resolved": "57%"}, "mean bond length": {"bar": "missed, with an error in a change of 2.7% among films, against a bar of 2% and 22% for predicting no change", "least_change_taken_as_resolved": "4%"}, "mean coordination number": {"bar": "missed, with an error in a change of 13% (15% among films), against a bar of 10% and 69% for predicting no change", "least_change_taken_as_resolved": "17%"}}}, "atoms_in_the_cell": {"In": 28, "O": 62, "Sn": 8, "Zn": 4}, "density_g_per_cm3": 6.805, "youngs_modulus_gpa": 96.546, "mean_coordination": 5.675, "mean_bond_length_angstrom": 2.14, "formation_energy_ev_per_atom": -1.752, "static_dielectric_constant": 16.36, "refractive_index": 2.215, "bulk_modulus_gpa": 107.552, "shear_modulus_gpa": 35.747, "electronic_dielectric_constant": 4.544, "hse06_gap_between_levels_at_gamma_ev": 2.024, "failures": [], "structure_from_the_learned_potential": {"cubic_cell_side_angstrom": 10.955, "positions_angstrom": {"In": [[3.036, 8.798, 8.502], [1.146, 2.581, 7.694], [9.261, 4.038, 7.819], [4.736, 5.826, 4.085], [6.663, 3.79, 9.882], [5.871, 9.163, 10.082], [0.592, 9.516, 3.003], [6.439, 8.9, 3.419], [2.369, 0.43, 10.721], [0.353, 4.574, 10.884], [9.595, 3.459, 4.628], [1.816, 5.28, 2.863], [4.034, 5.58, 10.918], [6.323, 6.429, 8.332], [8.822, 9.699, 0.485], [0.81, 7.973, 0.01], [6.062, 1.169, 0.879], [6.216, 1.638, 3.97], [5.849, 3.31, 6.481], [9.764, 1.894, 10.703], [3.139, 8.242, 5.217], [1.902, 5.89, 8.586], [9.216, 7.224, 8.743], [0.61, 6.281, 5.765], [3.428, 10.715, 2.811], [5.934, 9.133, 6.674], [7.989, 0.992, 7.5], [9.193, 8.965, 5.528]], "O": [[7.39, 7.58, 10.038], [5.13, 8.123, 8.36], [10.408, 8.258, 7.219], [2.064, 2.305, 5.775], [0.962, 1.887, 0.157], [7.206, 1.926, 5.705], [2.699, 7.277, 9.957], [1.513, 0.281, 2.184], [5.362, 2.14, 10.064], [7.852, 4.626, 4.096], [3.801, 9.878, 6.74], [9.376, 10.648, 6.729], [10.63, 3.344, 9.235], [6.363, 5.286, 6.532], [6.754, 0.061, 2.709], [5.906, 2.789, 2.259], [10.841, 5.131, 3.924], [3.646, 5.881, 2.029], [4.074, 10.274, 9.665], [0.584, 6.139, 1.427], [9.889, 8.928, 9.824], [8.59, 7.45, 4.172], [10.906, 1.96, 3.997], [7.539, 8.59, 1.676], [7.682, 7.598, 6.984], [2.208, 3.266, 2.684], [10.013, 2.549, 6.536], [8.622, 5.731, 1.613], [4.06, 0.504, 1.045], [7.883, 2.743, 0.296], [4.332, 8.92, 3.269], [7.167, 9.727, 5.159], [6.238, 6.738, 3.026], [10.253, 8.424, 1.614], [9.544, 0.663, 9.06], [6.305, 10.776, 8.048], [5.107, 7.53, 5.439], [0.017, 6.356, 9.646], [10.297, 3.455, 1.388], [4.123, 1.048, 4.307], [8.15, 5.353, 8.982], [8.384, 2.357, 3.213], [2.145, 10.024, 4.593], [9.742, 0.427, 1.288], [2.328, 4.574, 10.204], [4.783, 3.864, 4.721], [2.177, 7.447, 7.038], [7.088, 10.664, 10.738], [9.493, 5.477, 6.276], [9.936, 10.343, 4.09], [2.63, 6.225, 4.564], [6.274, 4.951, 0.714], [5.092, 7.592, 0.405], [5.07, 5.023, 9.17], [2.651, 1.478, 8.828], [1.368, 9.768, 9.535], [7.387, 2.924, 8.099], [2.052, 8.79, 1.523], [1.116, 4.709, 7.129], [0.987, 0.261, 6.988], [4.515, 1.758, 6.87], [0.258, 7.736, 4.204]], "Sn": [[10.696, 10.105, 8.274], [10.004, 6.72, 2.781], [7.66, 3.856, 2.056], [2.885, 0.522, 5.958], [4.651, 0.98, 8.663], [0.655, 2.073, 2.161], [6.922, 6.823, 1.045], [7.765, 6.142, 5.425]], "Zn": [[3.692, 7.865, 1.739], [10.673, 0.751, 5.495], [8.767, 0.484, 2.98], [3.188, 2.908, 4.296]]}}, "structure_relaxed_by_dft": {"cubic_cell_side_angstrom": 10.976, "positions_angstrom": {"In": [[3.048, 8.804, 8.514], [1.141, 2.586, 7.709], [9.275, 4.043, 7.842], [4.738, 5.833, 4.067], [6.679, 3.792, 9.908], [5.881, 9.175, 10.094], [0.587, 9.552, 3.003], [6.442, 8.914, 3.42], [2.381, 0.408, 10.729], [0.349, 4.599, 10.895], [9.612, 3.479, 4.644], [1.809, 5.309, 2.878], [4.033, 5.599, 10.936], [6.34, 6.438, 8.356], [8.829, 9.702, 0.468], [0.811, 7.991, 10.972], [6.072, 1.166, 0.89], [6.222, 1.638, 3.993], [5.854, 3.321, 6.51], [9.791, 1.888, 10.731], [3.16, 8.248, 5.226], [1.918, 5.894, 8.593], [9.24, 7.235, 8.743], [0.592, 6.325, 5.788], [3.442, 10.741, 2.826], [5.952, 9.15, 6.692], [8.01, 0.998, 7.518], [9.195, 8.989, 5.529]], "O": [[7.413, 7.596, 10.065], [5.141, 8.129, 8.374], [10.444, 8.247, 7.197], [2.083, 2.309, 5.809], [0.968, 1.84, 0.172], [7.222, 1.943, 5.726], [2.707, 7.288, 9.975], [1.52, 0.314, 2.282], [5.389, 2.131, 10.082], [7.852, 4.638, 4.107], [3.821, 9.895, 6.759], [9.382, 10.65, 6.75], [10.651, 3.348, 9.259], [6.395, 5.289, 6.572], [6.749, 0.058, 2.721], [5.917, 2.792, 2.277], [10.851, 5.162, 3.936], [3.636, 5.909, 2.021], [4.079, 10.283, 9.682], [0.589, 6.163, 1.421], [9.896, 8.946, 9.811], [8.617, 7.458, 4.182], [10.936, 1.996, 4.016], [7.567, 8.597, 1.692], [7.706, 7.623, 6.997], [2.218, 3.295, 2.707], [10.03, 2.547, 6.556], [8.638, 5.74, 1.625], [4.065, 0.509, 1.049], [7.905, 2.75, 0.307], [4.33, 8.927, 3.267], [7.169, 9.749, 5.16], [6.251, 6.75, 3.027], [10.275, 8.448, 1.604], [9.579, 0.667, 9.075], [6.327, 10.787, 8.066], [5.14, 7.537, 5.445], [0.026, 6.375, 9.648], [10.337, 3.463, 1.381], [4.13, 1.048, 4.331], [8.175, 5.368, 9.013], [8.405, 2.367, 3.221], [2.156, 10.024, 4.618], [9.743, 0.407, 1.283], [2.328, 4.579, 10.217], [4.793, 3.883, 4.746], [2.195, 7.454, 7.049], [7.089, 10.675, 10.77], [9.492, 5.475, 6.284], [9.946, 10.37, 4.098], [2.642, 6.239, 4.579], [6.284, 4.956, 0.72], [5.104, 7.602, 0.402], [5.077, 5.029, 9.191], [2.661, 1.478, 8.842], [1.367, 9.77, 9.529], [7.406, 2.931, 8.126], [2.056, 8.872, 1.476], [1.105, 4.725, 7.136], [0.985, 0.255, 6.997], [4.535, 1.753, 6.889], [0.277, 7.759, 4.178]], "Sn": [[10.715, 10.121, 8.274], [10.022, 6.744, 2.775], [7.665, 3.864, 2.067], [2.883, 0.51, 5.974], [4.667, 0.974, 8.681], [0.674, 2.099, 2.178], [6.935, 6.835, 1.049], [7.766, 6.154, 5.431]], "Zn": [[3.678, 7.901, 1.717], [10.682, 0.756, 5.495], [8.77, 0.483, 2.974], [3.195, 2.921, 4.324]]}}, "run_times": ["r²SCAN response to a field in our DFT code, 4 runs (101 to 102 atoms): 29 to 47 s each on one H100."]}